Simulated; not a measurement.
{"subject": "Diffusion of Nb in place of Ni, with one Ni vacancy, along the (110) twin boundary of NiSi (MnP type)", "series": ["Vacancies, alone or with a guest, diffusing along the (110) twin boundary of NiSi (MnP type), in which the moving element changes", "Diffusion of Nb in place of Ni, with one Ni vacancy, along grain boundaries of NiSi (MnP type), in which the boundary changes"], "method": "Plane-wave PAW r²SCAN, at a cutoff of 480 eV, with no spin–orbit coupling, zero-point energy, tunnelling or entropy. The periodic cell has 144 sites and one defect, 8.3 Å from its images. Its size is fixed, as are the atoms at its second boundary, 12.5 Å away. The perfect crystal's cell has 96 sites, and meshes that are about as dense. A learned potential proposed the defect's forms and the hops between them, some of several atoms at once, within about 4.5 Å of the boundary. An optimiser of ours then relaxed on r²SCAN's forces the forms that might be lowest, and the forms and saddles of the lowest routes, aiming at 0.03 eV/Å, on 6 k-points and with a Gaussian smearing of 0.25 eV. Those runs had no spin. It passed by those of the host's hops that the potential, corrected by the case's DFT results, put about 0.3 eV or more under their route's top. Hops in which atoms pass from site to site in a ring round the cell, or that take an antisite about half its width from the rest of the defect, were left out. Each relaxed hop was traced from end to end, in steps that move no atom by more than about 1 Å, so a short one may have no points but its ends and its top. No frequencies were calculated. Each energy is a single point on 36 k-points, with a search for lower electronic states, extrapolated from a smearing of 0.15 eV. There the program solves a few k-points and interpolates to the rest, and the search's trials take a coarser mesh. The other methods are such single points on r²SCAN's deciding structures, on 36 k-points, scaled to their own volume of NiSi: PBEsol (360 eV, lengths × 0.9978) and RPBE (360 eV, lengths × 1.0162). Lengths, charges and moments are r²SCAN's. A route is a chain of hops that carries Nb on without end, at least partly along the named direction, and its migration barrier is its highest point over that defect's lowest form. A guest and its vacancy or extra atom travel together, within about half the cell's width, so routes on which they part are left out. Of the host's atoms only Ni was sent from site to site, so forms and routes with antisites weren't sought, though any that turned up count. They could raise or lower the barrier. Each migration barrier counts from the lowest state in its own cell, so where the boundary binds the mover it can have a higher one than the crystal and still carry more.", "known_errors": "In random cases without a gap, a second search, twice as hard and on another potential, changed the easiest direction's value by 0.03 eV on average (2% of the mean value), and by over 0.1 eV in 4 of 32, and the other direction's by 0.02 eV on average (1% of the mean value), and by over 0.1 eV in 3 of 32. In tests, mostly of metals' grain boundaries, a new search in a cell of about twice the area changed the easiest direction's value by 0.15 eV on average (8% of the mean value), and by over 0.1 eV in 7 of 12, and the other direction's by 0.13 eV on average (6% of the mean value), and by over 0.1 eV in 3 of 11. One ordered boundary or interface at 0 K isn't a real one, which is more disordered and has many routes. ", "lab_check": "Too few measurements could be compared to pass or fail our migration barriers in conducting compounds. The mean error of r²SCAN was 1.56 eV for 3 loosely measured activation energies of guests in films of TiN (205% of their size, with all of ours too high). Such measurements disagree widely, and a film may have open gaps between its grains.", "clean_boundary": {"method": "r²SCAN", "crystal": "MnP type", "disorientation_deg": 66.63, "energy_J_m2": 0.647, "excess_volume_A": -0.05, "work_of_separation_J_m2": 3.24, "roomiest_hole_radius_A": 1.94, "roomiest_hole_radius_in_the_bulk_A": 1.93, "repeat_in_coincidence_cells": 1, "found_by": "A search of 999 trials on interatomic potentials, ranked by the learned PET-MAD, varied the grains' slide, the boundary's number of atoms and its repeat, at the crystal's composition. r²SCAN relaxed the lowest candidates, and this is the lowest of those that ended soundly, or the simplest that ties with it."}, "doubts": ["Some of these results are doubtful; see the notes after them."], "in_the_perfect_crystal": [{"defect": "Nb in place of Ni, with one Ni vacancy", "searched": {"PET-MAD": {"starts": 44, "forms": 29, "paths": 67}, "r²SCAN": {"forms": 8, "paths": 2, "further_tops_looked_at": 2}}, "forms": [{"form": "A", "Nb": {"neighbours_A": {"Si": [2.43, 2.5, 2.52, 2.55, 2.58, 2.59], "Ni": [2.59, 2.63, 2.69, 2.9]}, "next_atom_beyond_those_A": 3.1, "Voronoi_volume_A3": 13.4, "from_the_nearest_Ni_site_A": 0.33, "Bader_charge_e": 0.9}, "emptiest_Ni_site_before_it_was_emptied": {"neighbours_A": {"Si": [2.26, 2.31, 2.31, 2.36, 2.39, 2.39], "Ni": [2.64, 2.64, 2.69, 2.69]}, "next_atom_beyond_those_A": 3.34, "Voronoi_volume_A3": 11.5}, "nearest_atom_to_that_site_now_A": 1.88, "Nb_to_that_A": 4.13, "over_the_lowest_form_eV": {"r²SCAN": 0.0}}, {"form": "B", "Nb": {"neighbours_A": {"Si": [2.43, 2.46, 2.5, 2.52, 2.56, 2.59, 3.04], "Ni": [2.65, 2.73, 2.85]}, "next_atom_beyond_those_A": 3.16, "Voronoi_volume_A3": 14.2, "from_the_nearest_Ni_site_A": 0.34, "Bader_charge_e": 0.85}, "emptiest_Ni_site_before_it_was_emptied": {"neighbours_A": {"Si": [2.26, 2.31, 2.31, 2.36, 2.39, 2.39], "Ni": [2.64, 2.64, 2.69, 2.69]}, "next_atom_beyond_those_A": 3.34, "Voronoi_volume_A3": 11.5}, "nearest_atom_to_that_site_now_A": 2.14, "Nb_to_that_A": 2.39, "over_the_lowest_form_eV": {"r²SCAN": 0.05}}, {"form": "C", "Nb": {"neighbours_A": {"Si": [2.42, 2.49, 2.52, 2.52, 2.55, 2.58], "Ni": [2.64, 2.64, 2.69, 2.87]}, "next_atom_beyond_those_A": 3.11, "Voronoi_volume_A3": 13.4, "from_the_nearest_Ni_site_A": 0.28, "Bader_charge_e": 0.89}, "emptiest_Ni_site_before_it_was_emptied": {"neighbours_A": {"Si": [2.26, 2.31, 2.31, 2.36, 2.39, 2.39], "Ni": [2.64, 2.64, 2.69, 2.69]}, "next_atom_beyond_those_A": 3.34, "Voronoi_volume_A3": 11.5}, "nearest_atom_to_that_site_now_A": 2.07, "Nb_to_that_A": 3.82, "over_the_lowest_form_eV": {"r²SCAN": 0.06}}, {"form": "D", "Nb": {"neighbours_A": {"Si": [2.48, 2.48, 2.48, 2.53, 2.53, 2.62, 2.74], "Ni": [2.82, 2.84, 2.89]}, "next_atom_beyond_those_A": 3.27, "Voronoi_volume_A3": 14.8, "from_the_nearest_Ni_site_A": 0.38, "Bader_charge_e": 0.89}, "emptiest_Ni_site_before_it_was_emptied": {"neighbours_A": {"Si": [2.26, 2.31, 2.31, 2.36, 2.39, 2.39], "Ni": [2.64, 2.64, 2.69, 2.69]}, "next_atom_beyond_those_A": 3.34, "Voronoi_volume_A3": 11.5}, "nearest_atom_to_that_site_now_A": 2.13, "Nb_to_that_A": 2.4, "host_atoms_well_off_their_sites": 1, "over_the_lowest_form_eV": {"r²SCAN": 1.42}}], "main_hops": [{"hop": 1, "between_forms": ["B", "B"], "atoms_that_move_A": [["Nb", 2.09]], "Nb_at_the_top": {"neighbours_A": {"Si": [2.38, 2.38]}, "next_atom_beyond_those_A": 2.62, "Voronoi_volume_A3": 15.7, "Bader_charge_e": 0.9}, "top_over_its_two_ends_eV": {"r²SCAN": [1.02, 1.02]}, "top_over_the_lowest_form_eV": {"r²SCAN": 1.06}}, {"hop": 2, "between_forms": ["B", "D"], "atoms_that_move_A": [["Ni", 2.12]], "Ni_at_the_top": {"neighbours_A": {"Si": [2.1, 2.13, 2.19]}, "next_atom_beyond_those_A": 2.43, "Voronoi_volume_A3": 12.6, "Bader_charge_e": -0.78}, "top_over_its_two_ends_eV": {"r²SCAN": [2.0, 0.63]}, "top_over_the_lowest_form_eV": {"r²SCAN": 2.05}}], "lowest_route_in_any_direction": {"hops_in_a_repeat": 6, "repeat_A": 3.35, "highest_hop": 2, "migration_barrier_eV": {"r²SCAN": 2.05, "PBEsol": 2.07, "RPBE": 1.86}}}], "at_the_boundary": [{"defect": "Nb in place of Ni, with one Ni vacancy", "searched": {"PET-MAD": {"starts": 148, "forms": 220, "paths": 623}, "r²SCAN": {"forms": 19, "paths": 13, "further_tops_looked_at": 26}}, "forms": [{"form": "A", "Nb": {"height_A": 1.19, "neighbours_A": {"Si": [2.45, 2.5, 2.59, 2.59, 2.68, 2.68, 3.0], "Ni": [2.56, 2.67, 2.8, 2.81, 2.85]}, "next_atom_beyond_those_A": 3.14, "Voronoi_volume_A3": 13.6, "from_the_nearest_Ni_site_A": 0.21, "Bader_charge_e": 1.0}, "emptiest_Ni_site_before_it_was_emptied": {"height_A": 1.3, "neighbours_A": {"Si": [2.31, 2.31, 2.33, 2.34, 2.43, 2.64], "Ni": [2.6, 2.65, 2.67, 2.76, 2.77]}, "next_atom_beyond_those_A": 3.21, "Voronoi_volume_A3": 11.8}, "nearest_atom_to_that_site_now_A": 1.86, "Nb_to_that_A": 3.85, "over_the_lowest_form_eV": {"r²SCAN": 0.0}}, {"form": "B", "Nb": {"height_A": 2.57, "neighbours_A": {"Si": [2.44, 2.47, 2.48, 2.59, 2.6, 2.6, 2.94, 3.05], "Ni": [2.71, 2.78, 2.78, 2.96]}, "next_atom_beyond_those_A": 3.57, "Voronoi_volume_A3": 14.2, "from_the_nearest_Ni_site_A": 0.47, "Bader_charge_e": 0.89}, "emptiest_Ni_site_before_it_was_emptied": {"height_A": 1.33, "neighbours_A": {"Si": [2.28, 2.29, 2.33, 2.35, 2.4, 2.64], "Ni": [2.62, 2.65, 2.66, 2.66, 2.7]}, "next_atom_beyond_those_A": 3.34, "Voronoi_volume_A3": 11.4}, "nearest_atom_to_that_site_now_A": 1.98, "Nb_to_that_A": 2.23, "over_the_lowest_form_eV": {"r²SCAN": 0.33}}, {"form": "C", "Nb": {"height_A": 2.62, "neighbours_A": {"Si": [2.53, 2.55, 2.55, 2.6, 2.69, 2.77, 2.98, 3.08], "Ni": [2.54, 2.64, 2.71, 2.86]}, "next_atom_beyond_those_A": 3.16, "Voronoi_volume_A3": 14.0, "from_the_nearest_Ni_site_A": 0.46, "Bader_charge_e": 1.0}, "emptiest_Ni_site_before_it_was_emptied": {"height_A": 0.01, "neighbours_A": {"Si": [2.28, 2.29, 2.3, 2.33, 2.35, 2.4], "Ni": [2.6, 2.62, 2.66, 2.77]}, "next_atom_beyond_those_A": 3.25, "Voronoi_volume_A3": 11.2}, "nearest_atom_to_that_site_now_A": 1.34, "Nb_to_that_A": 3.76, "host_atoms_well_off_their_sites": 1, "over_the_lowest_form_eV": {"r²SCAN": 0.94}}, {"form": "D", "Nb": {"height_A": 1.52, "neighbours_A": {"Si": [2.46, 2.47, 2.47, 2.57, 2.57, 2.75, 3.07], "Ni": [2.69, 2.74, 2.88, 3.0]}, "next_atom_beyond_those_A": 3.13, "Voronoi_volume_A3": 14.3, "from_the_nearest_Ni_site_A": 0.38, "Bader_charge_e": 0.9}, "emptiest_Ni_site_before_it_was_emptied": {"height_A": 2.86, "neighbours_A": {"Si": [2.28, 2.28, 2.33, 2.35, 2.37, 2.44], "Ni": [2.62, 2.67, 2.67, 2.7]}, "next_atom_beyond_those_A": 3.27, "Voronoi_volume_A3": 11.5}, "nearest_atom_to_that_site_now_A": 2.04, "Nb_to_that_A": 2.49, "over_the_lowest_form_eV": {"r²SCAN": 0.95}}, {"form": "E", "Nb": {"height_A": 2.18, "neighbours_A": {"Si": [2.45, 2.52, 2.55, 2.56, 2.61, 2.72, 2.92], "Ni": [2.84, 2.85, 2.91]}, "next_atom_beyond_those_A": 3.25, "Voronoi_volume_A3": 15.5, "from_the_nearest_Ni_site_A": 0.74, "Bader_charge_e": 0.93}, "emptiest_Ni_site_before_it_was_emptied": {"height_A": 1.3, "neighbours_A": {"Si": [2.31, 2.31, 2.33, 2.34, 2.43, 2.64], "Ni": [2.6, 2.65, 2.67, 2.76, 2.77]}, "next_atom_beyond_those_A": 3.21, "Voronoi_volume_A3": 11.8}, "nearest_atom_to_that_site_now_A": 1.81, "Nb_to_that_A": 2.32, "host_atoms_well_off_their_sites": 1, "over_the_lowest_form_eV": {"r²SCAN": 1.22}}], "main_hops": [{"hop": 1, "between_forms": ["D", "E"], "atoms_that_move_A": [["Nb", 2.15]], "Nb_at_the_top": {"height_A": 1.75, "neighbours_A": {"Si": [2.5, 2.51, 2.55, 2.6, 2.66, 2.78, 3.1], "Ni": [2.93, 3.02]}, "next_atom_beyond_those_A": 3.13, "Voronoi_volume_A3": 16.1, "Bader_charge_e": 0.93}, "top_over_its_two_ends_eV": {"r²SCAN": [0.76, 0.49]}, "top_over_the_lowest_form_eV": {"r²SCAN": 1.71}}, {"hop": 2, "between_forms": ["one that isn't listed", "one that isn't listed"], "atoms_that_move_A": [["Ni", 3.4], ["Si", 1.32], ["Si", 0.86]], "Ni_at_the_top": {"height_A": 1.84, "neighbours_A": {"Si": [2.2, 2.26, 2.52, 2.52, 2.54], "Ni": [2.48, 2.65]}, "next_atom_beyond_those_A": 2.84, "Voronoi_volume_A3": 13.0, "Bader_charge_e": -0.31}, "top_over_the_lowest_form_eV": {"r²SCAN": 2.32}}, {"hop": 3, "between_forms": ["B", "C"], "atoms_that_move_A": [["Ni", 2.75]], "Ni_at_the_top": {"height_A": 0.51, "neighbours_A": {"Si": [2.18, 2.23, 2.25, 2.51], "Ni": [2.42, 2.74]}, "next_atom_beyond_those_A": 2.76, "Voronoi_volume_A3": 13.1, "Bader_charge_e": -0.55}, "top_over_its_two_ends_eV": {"r²SCAN": [2.03, 1.42]}, "top_over_the_lowest_form_eV": {"r²SCAN": 2.36}}], "lowest_route_along_[001]": {"highest_hop": 3, "migration_barrier_eV": {"r²SCAN": 2.36, "PBEsol": 2.33, "RPBE": 2.14}}, "lowest_route_along_[1-10]": {"highest_hop": 3, "migration_barrier_eV": {"r²SCAN": 2.36, "PBEsol": 2.33, "RPBE": 2.14}}}], "result": {"in the perfect crystal": {"migration_barrier_eV": {"r²SCAN": 2.05, "PBEsol": 2.07, "RPBE": 1.86}}, "along [001]": {"migration_barrier_eV": {"r²SCAN": 2.36, "PBEsol": 2.33, "RPBE": 2.14}}, "along [1-10]": {"migration_barrier_eV": {"r²SCAN": 2.36, "PBEsol": 2.33, "RPBE": 2.14}}, "segregation_energy_eV_negative_if_bound": {"r²SCAN": -1.36, "PBEsol": -1.24, "RPBE": -1.19}, "easiest_top_over_the_lowest_state_in_the_perfect_crystal_eV": {"r²SCAN": 1.0, "PBEsol": 1.09, "RPBE": 0.94}, "easiest_direction_less_the_perfect_crystal_eV": {"r²SCAN": 0.31, "PBEsol": 0.26, "RPBE": 0.28}, "agreement": "The methods agree on the sign. In r²SCAN, PBEsol and RPBE the migration barrier is higher along the boundary. They span 0.05 eV, or 16% of the largest.", "with_the_segregation_energy_counted": {"about": "That difference plus the segregation energy is the change in the activation energy of the flux that this defect carries, while it's dilute and in equilibrium with the perfect crystal. A strongly bound one soon fills its sites, and then gains less. Another defect may carry more.", "easiest_direction_less_the_perfect_crystal_eV": {"r²SCAN": -1.05, "PBEsol": -0.98, "RPBE": -0.92}, "agreement": "The methods agree on the sign. In r²SCAN, PBEsol and RPBE that flux has a lower activation energy along the boundary. They span 0.13 eV, or 12% of the largest."}, "log10_rates": {"about": "The common logarithm of (kT/h) exp(−E/kT), per second, with that migration barrier as E. The prefactor is assumed, and entropies and correlation are left out, so it may be off by a few powers of ten. It's for a defect that is already there.", "at_100_C": {"easiest direction": {"r²SCAN": -19.0, "PBEsol": -18.6, "RPBE": -16.0, "spread": 3.0}, "perfect crystal": {"r²SCAN": -14.8, "PBEsol": -15.1, "RPBE": -12.2, "spread": 2.9}}, "at_400_C": {"easiest direction": {"r²SCAN": -4.5, "PBEsol": -4.3, "RPBE": -2.9, "spread": 1.6}, "perfect crystal": {"r²SCAN": -2.2, "PBEsol": -2.4, "RPBE": -0.8, "spread": 1.6}}}}, "structures": {"of": "Nb in place of Ni, with one Ni vacancy, at the boundary, relaxed in r²SCAN", "cell_A": [[5.5689, 6.1081, 0.0], [-5.5689, 6.1081, 0.0], [0.0, 0.0, 25.0817]], "boundary_at_z_A": 12.54, "symbols": "Si Si Si Si Si Si Si Si Si Si Si Si Ni Ni Ni Ni Ni Ni Ni Ni Ni Ni Ni Ni Si Si Si Si Si Si Si Si Si Si Si Si Si Si Si Si Si Si Si Si Si Si Si Si Si Si Si Si Si Si Si Si Si Si Si Si Si Si Si Si Si Si Si Si Si Si Si Si Si Si Si Si Si Si Si Si Si Si Si Si Ni Ni Ni Ni Ni Ni Ni Ni Ni Ni Ni Ni Ni Ni Ni Ni Ni Ni Ni Ni Ni Ni Ni Ni Ni Ni Ni Ni Ni Ni Ni Ni Ni Ni Ni Ni Ni Ni Ni Ni Ni Ni Ni Ni Ni Ni Ni Ni Ni Ni Ni Ni Ni Ni Ni Ni Ni Ni Nb", "lowest_form_A": [[4.61, 3.31, 0.41], [3.81, 0.9, 0.97], [0.95, 5.47, 1.93], [3.74, 2.42, 23.15], [1.02, 3.96, 24.11], [1.82, 0.26, 24.67], [4.61, 9.42, 0.41], [3.81, 7.01, 0.97], [0.95, 11.58, 1.93], [3.74, 8.52, 23.15], [1.02, 10.06, 24.11], [1.82, 6.37, 24.67], [5.26, 5.53, 0.01], [3.11, 4.83, 1.3], [0.39, 1.62, 1.34], [3.17, 4.68, 23.75], [0.33, 1.78, 23.78], [2.47, 2.48, 25.08], [5.26, 11.64, 0.01], [3.11, 10.94, 1.3], [0.39, 7.73, 1.34], [3.17, 10.78, 23.75], [0.33, 7.89, 23.78], [2.47, 8.59, 25.08], [1.9, 3.08, 2.24], [4.67, 1.54, 3.27], [3.72, 5.16, 3.62], [0.95, 3.67, 4.64], [1.87, 1.23, 5.08], [4.62, 5.8, 6.02], [3.68, 3.35, 6.48], [0.97, 1.83, 7.4], [1.91, 5.49, 7.89], [4.68, 4.01, 8.9], [3.81, 1.53, 9.29], [0.91, 6.1, 10.39], [1.64, 3.85, 10.58], [4.63, 2.18, 11.59], [3.78, 5.89, 12.13], [0.94, 2.89, 13.21], [1.79, 5.31, 13.54], [4.58, 0.74, 14.45], [3.72, 3.18, 14.8], [0.9, 4.68, 15.85], [1.81, 0.97, 16.31], [4.63, 2.5, 17.22], [3.7, 4.92, 17.66], [0.92, 0.35, 18.66], [1.84, 2.79, 19.03], [4.63, 4.32, 20.01], [3.73, 0.63, 20.46], [0.93, 2.13, 21.47], [1.87, 4.6, 21.82], [4.67, 0.03, 22.85], [1.89, 9.19, 2.23], [4.67, 7.64, 3.26], [3.73, 11.28, 3.62], [0.94, 9.77, 4.63], [1.85, 7.35, 5.08], [4.67, 11.91, 6.08], [3.72, 9.48, 6.44], [0.94, 7.95, 7.43], [1.81, 11.62, 7.77], [4.61, 10.14, 8.82], [3.7, 7.68, 9.24], [0.78, 12.13, 10.14], [1.94, 9.83, 10.61], [4.78, 8.36, 11.54], [4.02, 11.72, 11.8], [1.01, 9.01, 12.96], [2.0, 11.48, 13.38], [4.62, 6.82, 14.54], [3.69, 9.21, 14.83], [0.93, 10.78, 15.81], [1.82, 7.14, 16.22], [4.58, 8.61, 17.26], [3.7, 11.06, 17.65], [0.91, 6.45, 18.64], [1.84, 8.9, 19.02], [4.63, 10.43, 20.0], [3.72, 6.74, 20.45], [0.93, 8.24, 21.46], [1.87, 10.71, 21.82], [4.66, 6.14, 22.85], [5.22, 3.76, 2.72], [2.46, 0.79, 2.86], [0.35, 5.92, 4.16], [3.13, 2.94, 4.2], [5.23, 1.97, 5.53], [2.45, 5.08, 5.57], [0.38, 4.1, 6.94], [3.17, 1.1, 7.0], [5.3, 0.11, 8.35], [2.48, 3.21, 8.47], [0.28, 2.32, 9.55], [3.21, 5.46, 9.8], [5.3, 4.33, 11.25], [3.07, 3.72, 12.53], [0.27, 0.51, 12.67], [2.39, 1.46, 14.15], [5.26, 4.56, 13.91], [0.31, 2.44, 15.41], [3.1, 5.41, 15.46], [5.2, 0.27, 16.73], [2.44, 3.22, 16.75], [0.33, 4.19, 18.1], [3.12, 1.09, 18.18], [5.22, 2.06, 19.53], [2.43, 5.05, 19.57], [0.34, 6.02, 20.9], [3.12, 2.89, 20.93], [5.23, 3.86, 22.22], [2.43, 0.72, 22.36], [5.23, 9.86, 2.73], [2.46, 6.9, 2.86], [0.35, 12.03, 4.14], [3.13, 9.05, 4.18], [5.24, 8.08, 5.51], [2.46, 11.19, 5.53], [0.31, 10.19, 6.9], [3.13, 7.22, 6.97], [5.2, 6.25, 8.23], [2.43, 9.39, 8.34], [0.43, 8.4, 9.66], [3.09, 11.55, 9.65], [2.51, 7.58, 11.21], [3.2, 9.69, 12.55], [0.35, 6.76, 12.6], [2.46, 7.48, 13.92], [5.17, 10.7, 13.91], [0.34, 8.55, 15.29], [3.12, 11.51, 15.42], [5.21, 6.35, 16.76], [2.42, 9.36, 16.76], [0.33, 10.31, 18.1], [3.1, 7.18, 18.16], [5.22, 8.17, 19.54], [2.44, 11.16, 19.57], [0.34, 12.12, 20.9], [3.12, 8.99, 20.92], [5.23, 9.96, 22.22], [2.43, 6.83, 22.36], [2.25, 1.46, 11.35]], "top_of_the_easiest_route_A": [[4.61, 3.31, 0.41], [3.81, 0.9, 0.97], [0.95, 5.47, 1.93], [3.74, 2.42, 23.15], [1.02, 3.96, 24.11], [1.82, 0.26, 24.67], [4.61, 9.42, 0.41], [3.81, 7.01, 0.97], [0.95, 11.58, 1.93], [3.74, 8.52, 23.15], [1.02, 10.06, 24.11], [1.82, 6.37, 24.67], [5.26, 5.53, 0.01], [3.11, 4.83, 1.3], [0.39, 1.62, 1.34], [3.17, 4.68, 23.75], [0.33, 1.78, 23.78], [2.47, 2.48, 25.08], [5.26, 11.64, 0.01], [3.11, 10.94, 1.3], [0.39, 7.73, 1.34], [3.17, 10.78, 23.75], [0.33, 7.89, 23.78], [2.47, 8.59, 25.08], [1.88, 3.1, 2.23], [4.65, 1.56, 3.26], [3.74, 5.21, 3.62], [0.95, 3.73, 4.64], [1.84, 1.31, 5.08], [4.63, 5.91, 6.06], [3.74, 3.48, 6.42], [0.98, 2.0, 7.41], [1.79, 5.66, 7.83], [4.59, 4.2, 8.76], [3.6, 1.72, 9.37], [0.9, 6.31, 10.23], [2.16, 4.16, 10.8], [5.12, 2.24, 11.64], [3.53, 6.05, 12.06], [0.95, 2.62, 12.98], [1.83, 4.93, 13.4], [4.64, 0.49, 14.5], [3.64, 2.91, 14.68], [0.88, 4.45, 15.8], [1.83, 0.8, 16.21], [4.6, 2.34, 17.19], [3.67, 4.78, 17.61], [0.9, 0.22, 18.62], [1.85, 2.68, 19.0], [4.64, 4.23, 19.98], [3.71, 0.55, 20.43], [0.92, 2.07, 21.45], [1.89, 4.56, 21.81], [4.68, 0.02, 22.85], [1.89, 9.2, 2.24], [4.66, 7.68, 3.27], [3.73, 11.32, 3.62], [0.97, 9.84, 4.63], [1.86, 7.42, 5.09], [4.64, 12.02, 6.06], [3.73, 9.59, 6.46], [0.94, 8.08, 7.41], [1.9, 11.77, 7.84], [4.72, 10.24, 9.0], [3.87, 7.9, 9.27], [0.69, 11.98, 10.38], [1.8, 9.91, 10.57], [4.49, 8.46, 11.64], [3.75, 12.32, 12.1], [1.21, 8.85, 13.19], [1.67, 11.31, 13.47], [4.59, 6.59, 14.49], [3.66, 9.02, 14.72], [0.88, 10.56, 15.79], [1.85, 6.88, 16.22], [4.61, 8.45, 17.2], [3.68, 10.88, 17.62], [0.91, 6.33, 18.63], [1.85, 8.79, 19.0], [4.64, 10.34, 19.98], [3.71, 6.66, 20.43], [0.92, 8.18, 21.44], [1.89, 10.67, 21.81], [4.68, 6.13, 22.84], [5.22, 3.78, 2.73], [2.45, 0.82, 2.86], [0.35, 5.98, 4.16], [3.13, 2.99, 4.18], [5.24, 2.06, 5.49], [2.44, 5.18, 5.54], [0.33, 4.22, 6.95], [3.16, 1.24, 6.94], [5.16, 0.28, 8.34], [2.49, 3.45, 8.31], [3.15, 5.76, 9.63], [4.76, 4.38, 11.11], [2.99, 2.5, 12.03], [0.14, 0.52, 12.52], [2.44, 1.12, 13.94], [5.19, 4.33, 13.85], [0.32, 2.21, 15.29], [3.08, 5.1, 15.34], [5.21, 0.08, 16.73], [2.42, 3.04, 16.72], [0.32, 4.05, 18.07], [3.1, 0.94, 18.14], [5.22, 1.96, 19.49], [2.44, 4.94, 19.55], [0.34, 5.95, 20.89], [3.12, 2.82, 20.92], [5.24, 3.82, 22.22], [2.44, 0.69, 22.36], [5.22, 9.9, 2.73], [2.46, 6.92, 2.87], [0.35, 12.08, 4.16], [3.14, 9.1, 4.19], [5.22, 8.16, 5.53], [2.46, 11.28, 5.54], [0.39, 10.35, 6.91], [3.13, 7.32, 7.02], [5.29, 6.37, 8.29], [2.48, 9.51, 8.36], [0.28, 8.57, 9.55], [3.07, 11.7, 9.82], [2.32, 7.78, 11.18], [5.33, 10.7, 11.22], [3.1, 9.97, 12.44], [0.42, 6.57, 12.64], [2.44, 7.18, 13.98], [5.21, 10.44, 13.86], [0.33, 8.3, 15.32], [3.1, 11.29, 15.38], [5.21, 6.18, 16.71], [2.43, 9.17, 16.72], [0.32, 10.16, 18.06], [3.11, 7.06, 18.15], [5.22, 8.07, 19.5], [2.43, 11.05, 19.55], [0.33, 12.06, 20.88], [3.12, 8.93, 20.92], [5.24, 9.93, 22.22], [2.44, 6.8, 22.36], [0.81, 2.21, 10.05]]}, "notes_on_the_results": {"doubts": ["For Nb in place of Ni, with one Ni vacancy, at the boundary: its route along [001] passes a form with an atom on another element's site, and such routes weren't sought systematically.", "For Nb in place of Ni, with one Ni vacancy, at the boundary: its route along [1-10] passes a form with an atom on another element's site, and such routes weren't sought systematically."]}, "run_times": ["search for forms and paths on the learned potential PET-MAD (143 atoms): 6,527 s on 16 vCPUs (AMD EPYC).", "r²SCAN relaxations of forms, paths and saddles in the DFT code, 14 runs (143 atoms): 12 to 129 s each on one H100.", "force constants on the learned potential PET-MAD, from which DFT's optimiser starts, 9 runs (143 atoms): 50 to 219 s each on 8 vCPUs (AMD EPYC, Intel Xeon).", "search for forms and paths on the learned potential PET-MAD, 12 runs (95 to 143 atoms): 2 to 892 s each on 8 vCPUs (AMD EPYC, Intel Xeon).", "r²SCAN single point, with a search for lower electronic states, in the DFT code, 8 runs (143 atoms): 37 to 44 s each on one H100.", "PBEsol stresses of the perfect crystal, for its lattice, in the DFT code (8 atoms): 54 s on 16 vCPUs (AMD EPYC).", "PBEsol single point, with a search for lower electronic states, in the DFT code, 3 runs (143 atoms): 20 to 28 s each on one H100.", "RPBE stresses of the perfect crystal, for its lattice, in the DFT code (8 atoms): 49 s on 16 vCPUs (AMD EPYC).", "RPBE single point, with a search for lower electronic states, in the DFT code, 3 runs (143 atoms): 20 to 21 s each on one H100.", "r²SCAN single point, with a search for lower electronic states, in the DFT code (144 atoms): 32 s on one H200.", "PBEsol single point, with a search for lower electronic states, in the DFT code (144 atoms): 21 s on one H200.", "RPBE single point, with a search for lower electronic states, in the DFT code (144 atoms): 19 s on one H200.", "r²SCAN relaxations of forms, paths and saddles in the DFT code, 7 runs (95 atoms): 228 to 833 s each on 8 vCPUs (AMD EPYC 9755).", "r²SCAN single point, with a search for lower electronic states, in the DFT code, 7 runs (95 to 96 atoms): 413 to 635 s each on 8 vCPUs (AMD EPYC, AMD EPYC 9755).", "PBEsol single point, with a search for lower electronic states, in the DFT code, 4 runs (95 to 96 atoms): 172 to 258 s each on 8 vCPUs (AMD EPYC, AMD EPYC 9755).", "RPBE single point, with a search for lower electronic states, in the DFT code, 4 runs (95 to 96 atoms): 156 to 268 s each on 8 vCPUs (AMD EPYC, AMD EPYC 9755)."]}